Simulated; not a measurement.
{"formula": "Cs2PuI5Cl", "space_group": "I4mm", "property": "magnetic ground state among collinear orders", "method": {"name": "r²SCAN+rVV10", "program": "dft", "known_error": "On compounds of Ce, Yb and the actinides in our tests, it told rightly whether a magnet has a net moment or is an antiferromagnet in 29 of 41, and gave moments to 30 of 43 that have no magnetic order."}, "notes": ["The moments are spins alone, and a site's is that within a sphere whose radius is about 0.4 of its atom's shortest bond.", "A label such as I1 counts that element's sites, in the structure's order.", "The values with spin–orbit coupling rest on a further run, with no atom moved and the spins started along c. All the others leave it out. A small change in an actinide's spin doesn't show that the coupling matters little.", "A partly filled 5f shell has several states in r²SCAN, and a calculation can end in one that is up to 0.1 eV per atom above the lowest, with another gap and another ranking of the magnetic orders.", "The moments on plutonium are the spins alone, without the orbital moment, which opposes the spin and is usually as large or larger. The real moments on plutonium, and their order, may be quite different, or they may vanish.", "r²SCAN puts the filled 5f levels of plutonium too high and the empty ones too low, so the real gap may be much wider than r²SCAN's, as it was by 1.5 to 2 eV in our tests of three dioxides."], "caution": "Some of these results are doubtful; see the notes after them.", "structure": {"cell": {"a": 8.327, "c": 11.307}, "sites": [["Cs", "4b", 0, 0.5, 0], ["Pu", "2a", 0, 0, 0.242], ["I", "2a", 0, 0, 0.5057], ["I", "8c", 0.2543, 0.2543, 0.2514], ["Cl", "2a", 0, 0, 0.0149]], "relaxed_in": "r²SCAN+rVV10", "starting_structure": "a calculated one from the Alexandria database"}, "values": {"magnetic_order": "ferromagnetic", "kind_of_order_is_decided_in_this_method": false, "net_moment_μB_per_formula_unit": 4.0, "magnetisation_T": 0.12, "site_moments_μB": {"Pu": 4.12, "I1": -0.09, "I2": -0.07, "Cl": -0.04}, "with_spin_orbit": {"sizes_of_spin_moments_μB": {"Pu": 3.91}, "net_spin_moment_μB_per_formula_unit": 3.91}, "without_it_on_the_same_k_points": {"sizes_of_spin_moments_μB": {"Pu": 4.12}, "net_spin_moment_μB_per_formula_unit": 4.0}, "list_of_orders_from_another_structure_or_filling": [{"order": "spins opposed in half of the Pu–Pu pairs at 8.16 Å", "energy_meV_per_magnetic_atom": -12.2}, {"order": "spins opposed in all of the Pu–Pu pairs at 8.16 Å", "energy_meV_per_magnetic_atom": -9.2}, {"order": "parallel spins", "energy_meV_per_magnetic_atom": 0}]}, "ground_state": {"method": "r²SCAN+rVV10", "program": "dft", "energy_above_hull_meV_per_atom": 20}, "notes_on_the_results": {"notes": ["A run with spin–orbit coupling can settle in several states, so it was started both afresh and from the saved density of a run without the coupling. The start from the density gives the values with the coupling, since it ended 54 meV per Pu atom below the fresh start, which had no gap, or one under 0.05 eV. These starts can't rule out a still lower state. Each run that read the density was on the DFT code, and its time includes a repeat of the run that saved it.", "By their coarse meshes of k-points, the list's energies can be several meV off.", "The runs in the list of orders had another structure, spin state or filling of the orbitals than the ground state, so their energies don't measure the coupling of its spins.", "The magnetic order is undecided, since an order that lay near or below parallel spins in rougher runs has no final run on this structure. The values are for the lowest that has one.", "This is the lowest state found from three collinear starts. The list's distances and energies, per Pu, are from rougher runs with fewer k-points, on the structure to which parallel spins first relaxed. With the two compared states relaxed and with the full k-points, the best other state lies 2.0 meV per Pu higher.", "Parallel spins gain 79 meV per Pu by a distortion that changes the crystal's symmetry, to which an opposed order led. Much of that gain may come from another filling of the f orbitals, and not from the atoms' moves.", "A distortion to a lower symmetry shifts atoms by up to 0.03 Å, which is averaged out in the structure that is given.", "Another order, which lay 9.2 meV per Pu below parallel spins in the rougher runs, has no final run on this state's structure. So their lead may be smaller."]}}